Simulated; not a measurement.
{"material": "amorphous SiO₂/largely crystalline HfO₂ with an oxide layer of 75% Gd and 25% Ca", "family": "dipole layers between amorphous silica and largely crystalline hafnia", "design": {"dopant": "Gd", "codopant": "Ca", "share": 25}, "added_cations_1e14_per_cm2": {"Ca": 1.81, "Gd": 5.44}, "method": "Learned potentials made this structure. NEP89 quenched the two films, and PET-MAD relaxed them, and then, with every mass set to 25 u, melted the middle of the stack at 5000 K, held it at 3200 K for 4.5 ps, cooled it to 1400 K in 9 ps and then to 100 K, and relaxed it. r²SCAN in VASP at 420 eV (PAW, Γ point, dipole correction) then relaxed it for up to 12 steps, towards 0.12 eV/Å. Atoms tagged 0 stayed where the potentials put them, and those tagged 2 moved as one body. A threshold shift is the vacuum step of a blank, which is the same stack with a layer of HfO₂, less this stack's. The learned potential is poor for open 4f shells, so it melted Y in place of Gd, and only the DFT relaxation tells the two apart. There Gd is trivalent, with its 4f electrons held in the core, so their levels are left out of the gap. Our DFT code has no PAW file of Eu, Gd or Yb with 4f in the core, so VASP calculated these cells. The undoped ones are our DFT code's.", "check_against_measurements": "This method missed its check: for six elements, differences between mean shifts were 0.32 V off, where 0.25 was allowed and predicting no change gives 0.44. That supports a large change's direction, and not its size. The other quantities are unchecked. No measured shift was compared for Ca. Measured with Gd alone, in other stacks: about −0.35 V from a cap of unknown dose, though +0.11 V without the gate's silicon overlayer (Caraveo-Frescas et al., Applied Physics Letters, 2012).", "limits": "There is no silicon channel, gate metal or fixed charge, and the layer was put at the interface by hand. The potentials have no explicit long-range electrostatics. PET-MAD's energies favour large dipoles more than r²SCAN's do, so it probably exaggerates differences between layers. The slab's free faces can set its gap. The melt's height is fixed by an assumed volume for each oxide, which the added thickness mostly repeats.", "note": "This is one small glass. Its step scatters from glass to glass by 0.6 to 1.2 V, depending on the layer, so only the mean of many is a prediction. A state's shares are of its weight inside VASP's PAW spheres, and another division would give other shares.", "zero_of_the_shifts": "The blank only adds HfO₂ to HfO₂, which should shift nothing, yet its vacuum step lies 0.26 ± 0.05 V from that of the stack with no layer, for an unknown cause. So the zero of these shifts is unsure by about that much, and those from the blank were mostly more negative than the measured ones.", "threshold_shift_of_all_cells_V": {"mean": -0.67, "standard_error": 0.079, "cells": 127, "mean_from_the_stack_with_no_layer": -0.409}, "r2SCAN": {"vacuum_step_hafnia_less_silica_eV": -0.45, "slab_gap_eV": 3.754, "highest_filled_state_shares": {"O": 0.93, "Si": 0.0, "Hf": 0.06, "Gd": 0.01, "Ca": 0.0}, "lowest_empty_state_shares": {"O": 0.27, "Si": 0.09, "Hf": 0.07, "Gd": 0.5, "Ca": 0.07}, "threshold_shift_V": -1.11, "largest_force_left_eV_per_angstrom": 0.752, "dopants": {"Ca": {"effective_coordination_number": 4.77, "oxygen_bond_angstrom": 2.338, "share_of_its_oxygens_on_Si": 0.6, "share_of_its_oxygens_on_Hf": 0.4}, "Gd": {"effective_coordination_number": 4.96, "oxygen_bond_angstrom": 2.27, "share_of_its_oxygens_on_Si": 0.65, "share_of_its_oxygens_on_Hf": 0.42}}, "Si_O_Si_bridges": 39, "oxygens_on_one_Si": 18, "O_O_bonds": 0}, "structure_from_the_learned_potentials": {"cell_angstrom": [10.5, 10.5, 29.0], "elements": "O O Si O O O O Si Si O O Si O O O Si O O Si Si Si O O Si O O O Si O O Si Si O O O O O Si Si O O O Si Si O O Si O O Si O O O O O O O O O Si O Si Si O O O O Si Si O O Si O Hf O Hf O Hf Hf O O Hf Hf O O O O Hf O O O O O O O Hf O Hf O Hf O Hf O O Hf O O Hf O O O Hf O Hf O O O O O Hf O O O Hf O O O O Hf Hf O Hf Hf Hf O O O Hf O O O O O Hf O Gd O Gd O Gd O Ca Gd O O O O O Ca O O Gd Gd", "tags": "0111010001010011100100100000110011000100101011101110101000011010111101111122111211212222112221121111121221112222222211111211121212211212222112221111111111111111111", "positions_angstrom": [[2.293, 9.936, 7.12], [7.922, 0.368, 9.711], [3.79, 6.986, 10.99], [2.712, 5.851, 10.354], [10.026, 10.475, 7.325], [9.735, 4.469, 15.368], [7.614, 9.796, 6.017], [3.198, 8.731, 6.526], [0.568, 2.601, 8.593], [4.011, 3.861, 13.729], [9.346, 1.275, 5.228], [4.206, 0.267, 11.742], [1.461, 1.271, 8.601], [9.196, 4.045, 5.36], [5.988, 3.889, 12.169], [6.715, 6.398, 9.713], [4.197, 9.61, 12.822], [6.15, 9.936, 8.172], [1.002, 10.329, 8.02], [7.497, 3.995, 11.635], [3.392, 6.002, 7.402], [3.493, 7.612, 7.679], [8.554, 4.3, 12.866], [0.441, 7.893, 5.726], [5.853, 1.203, 6.21], [0.282, 7.858, 7.367], [1.754, 5.787, 7.469], [6.083, 5.442, 6.668], [7.709, 7.645, 9.947], [5.358, 0.212, 10.571], [0.398, 6.431, 8.178], [9.341, 2.633, 6.149], [7.462, 5.079, 10.415], [3.677, 3.573, 10.91], [2.081, 8.043, 5.454], [0.166, 2.857, 7.051], [4.703, 9.292, 6.044], [2.972, 4.379, 9.701], [6.062, 10.117, 6.556], [10.09, 9.16, 5.144], [0.131, 9.037, 14.065], [6.029, 2.026, 8.671], [4.803, 7.523, 16.359], [9.2, 10.286, 5.92], [0.922, 9.458, 9.397], [1.526, 3.736, 9.303], [2.042, 9.299, 10.631], [9.614, 5.577, 7.582], [2.686, 0.23, 11.04], [4.508, 3.277, 12.306], [9.802, 2.337, 9.558], [6.267, 6.156, 8.111], [3.285, 6.946, 12.509], [4.55, 5.86, 6.201], [3.306, 8.364, 10.251], [10.116, 6.56, 5.214], [7.469, 5.895, 5.894], [5.995, 3.833, 6.672], [8.076, 2.392, 7.129], [6.319, 0.538, 9.341], [4.449, 1.686, 12.465], [9.087, 5.544, 6.005], [8.9, 1.418, 10.562], [3.85, 4.76, 8.372], [1.073, 8.57, 11.701], [3.452, 8.242, 15.843], [5.29, 6.61, 10.537], [10.197, 7.667, 14.773], [6.465, 2.39, 7.154], [7.875, 2.484, 11.192], [0.16, 6.748, 9.734], [8.509, 3.798, 14.485], [9.457, 10.217, 16.293], [8.018, 0.841, 19.771], [4.558, 0.586, 21.846], [8.05, 1.848, 23.425], [2.754, 10.045, 20.225], [1.137, 6.174, 19.8], [2.716, 3.355, 18.439], [6.296, 2.999, 23.854], [6.427, 4.698, 20.147], [6.279, 8.688, 18.561], [9.796, 4.433, 22.323], [7.979, 7.519, 18.022], [4.557, 5.835, 21.841], [9.803, 0.557, 23.799], [1.046, 0.591, 21.842], [4.552, 7.095, 23.422], [4.596, 4.461, 18.29], [8.075, 4.847, 18.086], [9.805, 8.248, 23.852], [8.053, 8.564, 22.039], [4.555, 8.562, 22.034], [6.31, 9.962, 20.237], [2.79, 4.664, 20.149], [4.551, 1.848, 23.425], [0.91, 2.298, 18.13], [4.494, 6.038, 19.686], [8.712, 7.21, 14.406], [4.746, 4.124, 15.558], [4.715, 9.901, 18.159], [1.047, 1.848, 23.424], [8.193, 2.262, 18.124], [1.047, 3.315, 22.032], [1.049, 7.098, 23.419], [2.021, 0.173, 15.001], [9.784, 2.022, 20.09], [1.063, 0.768, 19.736], [6.306, 0.557, 23.797], [4.55, 3.309, 22.03], [2.799, 5.806, 23.784], [9.803, 9.685, 22.326], [8.046, 5.841, 21.842], [2.798, 4.428, 22.32], [8.047, 3.314, 22.034], [1.041, 5.839, 21.839], [1.026, 9.936, 18.124], [0.944, 4.888, 18.175], [2.794, 7.147, 19.631], [9.69, 8.998, 17.96], [6.301, 7.212, 19.981], [2.8, 8.246, 23.85], [6.136, 1.929, 19.634], [6.43, 3.488, 18.432], [9.736, 4.755, 20.199], [6.3, 5.806, 23.798], [10.016, 7.285, 19.419], [6.3, 8.247, 23.856], [4.355, 0.729, 19.69], [6.306, 9.681, 22.328], [8.058, 0.59, 21.844], [9.801, 3.42, 18.664], [8.111, 6.188, 19.675], [6.298, 4.432, 22.325], [5.847, 2.787, 16.581], [9.798, 2.999, 23.852], [2.8, 0.556, 23.792], [8.052, 7.095, 23.426], [2.799, 2.997, 23.85], [5.17, 6.094, 15.652], [9.714, 9.988, 20.014], [1.052, 8.565, 22.028], [9.796, 5.807, 23.794], [2.803, 9.681, 22.325], [7.83, 10.069, 18.198], [2.847, 10.265, 16.93], [2.704, 2.061, 20.063], [1.062, 5.349, 16.0], [3.63, 1.642, 17.856], [9.455, 8.775, 10.426], [7.125, 4.463, 15.048], [1.049, 6.258, 11.886], [10.429, 0.559, 14.63], [10.383, 7.496, 16.431], [8.696, 2.175, 14.654], [6.19, 8.372, 16.273], [0.93, 6.674, 14.209], [9.667, 0.36, 11.491], [7.513, 0.994, 16.326], [2.872, 4.122, 16.314], [4.814, 7.179, 17.958], [2.519, 8.698, 13.805], [7.608, 6.425, 16.029]]}, "structure_after_r2SCAN": {"cell_angstrom": [10.5, 10.5, 29.0], "elements": "O O Si O O O O Si Si O O Si O O O Si O O Si Si Si O O Si O O O Si O O Si Si O O O O O Si Si O O O Si Si O O Si O O Si O O O O O O O O O Si O Si Si O O O O Si Si O O Si O Hf O Hf O Hf Hf O O Hf Hf O O O O Hf O O O O O O O Hf O Hf O Hf O Hf O O Hf O O Hf O O O Hf O Hf O O O O O Hf O O O Hf O O O O Hf Hf O Hf Hf Hf O O O Hf O O O O O Hf O Gd O Gd O Gd O Ca Gd O O O O O Ca O O Gd Gd", "tags": "0111010001010011100100100000110011000100101011101110101000011010111101111122111211212222112221121111121221112222222211111211121212211212222112221111111111111111111", "positions_angstrom": [[2.293, 9.936, 7.12], [7.913, 0.418, 9.769], [3.734, 6.941, 10.997], [2.785, 5.671, 10.451], [10.026, 10.475, 7.325], [8.937, 4.407, 15.526], [7.614, 9.796, 6.017], [3.198, 8.731, 6.526], [0.568, 2.601, 8.593], [3.429, 3.855, 13.319], [9.346, 1.275, 5.228], [4.211, 0.232, 11.739], [1.461, 1.271, 8.601], [9.196, 4.045, 5.36], [5.742, 4.017, 12.077], [6.677, 6.508, 9.703], [4.166, 9.611, 12.857], [6.15, 9.936, 8.172], [1.002, 10.329, 8.02], [7.272, 4.106, 11.593], [3.392, 6.002, 7.402], [3.493, 7.612, 7.679], [8.243, 4.322, 12.891], [0.441, 7.893, 5.726], [5.853, 1.203, 6.21], [0.282, 7.858, 7.367], [1.754, 5.787, 7.469], [6.083, 5.442, 6.668], [7.652, 7.758, 9.967], [5.362, 0.158, 10.571], [0.398, 6.431, 8.178], [9.341, 2.633, 6.149], [7.384, 5.187, 10.401], [3.664, 3.246, 10.642], [2.081, 8.043, 5.454], [0.166, 2.857, 7.051], [4.703, 9.292, 6.044], [2.969, 4.282, 9.643], [6.062, 10.117, 6.556], [10.09, 9.16, 5.144], [-1.269, 8.929, 13.131], [6.029, 2.026, 8.671], [3.932, 7.522, 16.006], [9.2, 10.286, 5.92], [0.828, 9.493, 9.403], [1.481, 3.764, 9.263], [1.977, 9.281, 10.552], [9.614, 5.577, 7.582], [2.711, 0.164, 11.0], [4.343, 3.215, 12.134], [9.79, 2.39, 9.555], [6.267, 6.156, 8.111], [3.146, 6.97, 12.485], [4.55, 5.86, 6.201], [3.164, 8.255, 10.192], [10.116, 6.56, 5.214], [7.469, 5.895, 5.894], [5.995, 3.833, 6.672], [8.076, 2.392, 7.129], [6.313, 0.535, 9.341], [4.506, 1.648, 12.468], [9.087, 5.544, 6.005], [8.789, 1.603, 10.548], [3.85, 4.76, 8.372], [0.995, 8.641, 11.672], [2.452, 8.073, 15.658], [5.247, 6.702, 10.523], [9.249, 7.649, 14.156], [6.465, 2.39, 7.154], [7.673, 2.641, 11.031], [0.22, 6.69, 9.733], [7.843, 3.804, 14.437], [8.406, 10.104, 15.684], [7.087, 1.032, 19.295], [3.579, 0.802, 21.359], [7.071, 2.063, 22.938], [1.759, 10.232, 19.706], [0.215, 6.358, 19.33], [1.754, 3.468, 18.021], [5.317, 3.214, 23.367], [5.412, 4.868, 19.674], [5.355, 8.843, 18.164], [8.817, 4.649, 21.836], [7.04, 7.696, 17.592], [3.578, 6.051, 21.354], [8.824, 0.773, 23.312], [0.067, 0.807, 21.355], [3.573, 7.311, 22.935], [3.635, 4.548, 17.784], [7.071, 5.042, 17.658], [8.826, 8.464, 23.365], [7.074, 8.779, 21.552], [3.576, 8.778, 21.547], [5.35, 10.153, 19.768], [1.864, 4.849, 19.698], [3.572, 2.064, 22.938], [-0.037, 2.471, 17.691], [3.564, 6.138, 19.24], [7.87, 6.889, 13.917], [3.844, 4.158, 15.234], [3.745, 9.974, 17.746], [0.068, 2.064, 22.937], [7.22, 2.436, 17.634], [0.068, 3.531, 21.546], [0.07, 7.314, 22.932], [1.11, -0.025, 14.557], [8.804, 2.233, 19.552], [0.048, 0.98, 19.276], [5.327, 0.773, 23.31], [3.571, 3.525, 21.543], [1.82, 6.022, 23.298], [8.824, 9.901, 21.839], [7.066, 6.057, 21.355], [1.819, 4.644, 21.833], [7.068, 3.53, 21.548], [0.062, 6.054, 21.352], [-0.078, 10.142, 17.682], [0.08, 5.04, 17.769], [1.876, 7.288, 19.037], [8.679, 9.122, 17.421], [5.398, 7.399, 19.595], [1.821, 8.461, 23.364], [5.166, 2.093, 19.176], [5.491, 3.618, 17.981], [8.766, 4.936, 19.689], [5.322, 6.022, 23.311], [9.114, 7.449, 18.87], [5.321, 8.463, 23.369], [3.393, 0.874, 19.225], [5.326, 9.897, 21.841], [7.079, 0.806, 21.357], [8.843, 3.632, 18.087], [7.168, 6.37, 19.225], [5.32, 4.648, 21.838], [4.854, 2.788, 16.195], [8.818, 3.215, 23.365], [1.821, 0.772, 23.306], [7.072, 7.311, 22.939], [1.82, 3.213, 23.363], [4.334, 6.113, 15.276], [8.724, 10.188, 19.612], [0.073, 8.781, 21.541], [8.817, 6.023, 23.308], [1.824, 9.897, 21.838], [6.888, 10.239, 17.733], [1.808, 10.215, 16.645], [1.76, 2.252, 19.631], [0.25, 5.551, 15.636], [2.584, 1.69, 17.415], [9.265, 8.934, 10.862], [6.398, 4.424, 14.836], [0.957, 6.161, 11.724], [9.524, 0.469, 14.054], [9.458, 7.681, 15.833], [7.995, 2.194, 14.439], [5.216, 8.489, 15.822], [0.145, 6.816, 13.734], [9.514, 0.708, 11.67], [6.516, 1.016, 15.813], [1.946, 4.178, 15.818], [4.056, 7.202, 17.582], [2.259, 8.802, 13.533], [6.68, 6.52, 15.629]]}, "run_times": ["melt and quench of 2 cells with the learned potential PET-MAD, 64 runs (163 atoms): 2,271 to 5,568 s each on 4 vCPUs (AMD EPYC, Intel Xeon).", "r²SCAN relaxation in VASP, 127 runs (163 atoms): 936 to 10,244 s each on 16 vCPUs (AMD EPYC, Intel Xeon).", "HSE06 single point in VASP, 4 runs (163 atoms): 1,462 to 2,427 s each on 16 vCPUs (AMD EPYC, Intel Xeon)."]}